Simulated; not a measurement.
{"formula": "Cs2PuBr2Cl4", "space_group": "I4/mmm", "property": "orbital make-up of the electronic states", "method": {"name": "r²SCAN+U (U = 1 eV on Pu), with Löwdin's projections of the states", "program": "dft", "known_error": "We haven't tested it with a U on an f shell, and without a U another choice of orbitals often changes a share by 10 to 60% of itself, and typically moves a centre by 0.1 eV, or by 0.3 for an early metal's d and 0.7 for a metal's p."}, "notes": ["The DFT code projects the states on free atoms' orbitals, made orthogonal by Löwdin's method, and our own script averages over energy, so counts and shares are approximate.", "A shell's centre is the mean energy of the middle 80% of its filled states, over all its element's atoms, and its marks are the means around their 10% and 90% points. Its count includes its share of the bonds, so a formally empty shell has one too.", "Energies are from the valence-band top, and states are counted down to −12 eV, or −17 for Cs 5p, Pu 6d, Br 4p and Cl 3p. A shell may have gaps between its marks, so its centre is a mean and needn't be a level. Weight in a distant band can pull a mark far out, and the centre too.", "The U lowers the filled states of the shell that it acts on and raises the empty ones, so these figures depend on its size.", "In reality the 5f states of Pu are much changed by spin–orbit coupling and by correlation, which are left out, so their figures are only a rough guide.", "The shares of the highest filled and the lowest empty state are means over any states that are degenerate with them. Those within 0.3 eV can differ, since a flatter band nearby can outweigh that state.", "The rest of the states lies in shells that aren't named, such as most elements' outer s, or in no orbital, as between the atoms. Most metals' empty p shells aren't projected on, so their neighbours' counts and shares take in part of that weight.", "The empty d shell of Cs isn't projected on, so the other atoms' shares take in part of that weight.", "The d shell of Pu is wide enough to take in part of the neighbours' states, so its weight in the filled states can be too high.", "These states are calculated without spin–orbit coupling, which would split Br 4p and Cs 5p.", "The remaining notes are on the crystal's structure and ground state.", "r²SCAN+U can choose the wrong magnetic order, or give one to a crystal that really has none."], "caution": "The crystal's structure or ground state is in some doubt; see the notes after the results.", "structure": {"cell": {"a": 7.713, "c": 10.787}, "sites": [["Cs", "4d", 0, 0.5, 0.25], ["Pu", "2a", 0, 0, 0], ["Br", "4e", 0, 0, 0.2564], ["Cl", "8h", 0.2383, 0.2383, 0]], "relaxed_in": "r²SCAN+U (U = 1 eV on Pu)", "starting_structure": "a calculated one from the Alexandria database"}, "values": {"filled_shells": {"Cs 5p": {"electrons_per_atom": 6.0, "centre_eV": -6.5, "lower_mark_eV": -6.6, "upper_mark_eV": -6.5}, "Pu 6d": {"electrons_per_atom": 2.3, "centre_eV": null, "lower_mark_eV": null, "upper_mark_eV": -1.7}, "Pu 5f": {"electrons_per_atom": 4.9, "centre_eV": -1.61, "lower_mark_eV": -2.3, "upper_mark_eV": -0.4}, "Br 4p": {"electrons_per_atom": 5.4, "centre_eV": -1.03, "lower_mark_eV": -2.1, "upper_mark_eV": -0.4}, "Cl 3p": {"electrons_per_atom": 5.4, "centre_eV": -1.64, "lower_mark_eV": -2.6, "upper_mark_eV": -0.7}}, "shares_within_0.3_eV_of_the_valence_band_top_percent": {"Br 4p": 44, "Pu 5f": 31, "Cl 3p": 23, "the rest": 2}, "shares_within_0.3_eV_of_the_conduction_band_bottom_percent": {"Pu 5f": 84, "Cl 3p": 8, "Br 4p": 7, "the rest": 1}, "shares_of_the_highest_filled_state_percent": {"Br 4p": 41, "Pu 5f": 35, "Cl 3p": 23, "the rest": 1}, "shares_of_the_lowest_empty_state_percent": {"Pu 5f": 92, "Cl 3p": 4, "Br 4p": 3, "the rest": 1}}, "ground_state": {"method": "r²SCAN+U", "program": "dft", "energy_above_hull_meV_per_atom": 3, "magnetic_order": "antiferromagnetic", "kind_of_order_is_decided_in_this_method": false}, "notes_on_the_results": {"notes": ["Part of Pu 6d lies far down, among the s bands, which pull its lower mark down to −13.9 eV, and can pull its centre too, which comes out at −4.62 eV, so neither is given as a value.", "The highest energy at which Cs 5p holds most of the states is −6.40 eV, and the next band begins 3.30 eV above that.", "The remaining notes are on the crystal's structure and ground state.", "The ground state's moments on plutonium are the spins alone, without the orbital moments that spin–orbit coupling brings. The real moments on plutonium, and their order, may be quite different, or they may vanish.", "The magnetic order is undecided, since the lowest states are too close to rank with confidence. The spins lie 7.6 Å or more apart and hardly couple, so they would be paramagnetic at all but the lowest temperatures.", "An order of the f orbitals strains the crystal by up to 1.1% and shifts atoms by up to 0.06 Å, which is averaged out in the structure that is given.", "The electrons with a U may settle in several states, and this is the lowest that a search found in this cell. An order of f orbitals can distort a crystal far more here than it really does."]}, "run_times": {"this_property": ["r²SCAN+U single point with density of states (18 atoms, 48 k-points, 405-point k-mesh for the density of states, spin-polarised): 2.2 min on 16 vCPUs (Intel Xeon)."]}}